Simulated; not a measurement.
{"material": "amorphous SiO₂/largely crystalline HfO₂ with an oxide layer of 75% In and 25% Ti", "family": "dipole layers between amorphous silica and largely crystalline hafnia", "design": {"dopant": "In", "codopant": "Ti", "share": 25}, "added_cations_1e14_per_cm2": {"In": 5.44, "Ti": 1.81}, "method": "Learned potentials made this structure. NEP89 quenched the two films, and PET-MAD relaxed them, and then, with every mass set to 25 u, melted the middle of the stack at 5000 K, held it at 3200 K for 4.5 ps, cooled it to 1400 K in 9 ps and then to 100 K, and relaxed it. r²SCAN at 500 eV (PAW, Γ point, dipole correction) then relaxed it for up to 12 steps, towards 0.12 eV/Å. Atoms tagged 0 stayed where the potentials put them, and those tagged 2 moved as one body. The undoped stacks' and crystalline oxides' values were calculated beforehand in the DFT code, with the same PAW files. A threshold shift is the vacuum step of a blank, which is the same stack with a layer of HfO₂, less this stack's.", "check_against_measurements": "This method missed its check: for six elements, differences between mean shifts were 0.32 V off, where 0.25 was allowed and predicting no change gives 0.44. That supports a large change's direction, and not its size. The other quantities are unchecked. No measured shift was compared for In. Measured with Ti alone, in other stacks: about +0.25 V for 1 nm of its oxide (Maeng et al., Applied Physics Letters 96, 082905, 2010).", "limits": "There is no silicon channel, gate metal or fixed charge, and the layer was put at the interface by hand. The potentials have no explicit long-range electrostatics. PET-MAD's energies favour large dipoles more than r²SCAN's do, so it probably exaggerates differences between layers. The slab's free faces can set its gap. The melt's height is fixed by an assumed volume for each oxide, which the added thickness mostly repeats.", "note": "This is one small glass. Its step scatters from glass to glass by 0.6 to 1.2 V, depending on the layer, so only the mean of many is a prediction. A state's shares are as the DFT code divides it among the atoms, and another division would give other shares.", "zero_of_the_shifts": "The blank only adds HfO₂ to HfO₂, which should shift nothing, yet its vacuum step lies 0.26 ± 0.05 V from that of the stack with no layer, for an unknown cause. So the zero of these shifts is unsure by about that much, and those from the blank were mostly more negative than the measured ones. This layer's mean shift is negative from the blank and positive from the stack with no layer, so the calculation doesn't show which way it moves a threshold.", "threshold_shift_of_all_cells_V": {"mean": -0.043, "standard_error": 0.065, "cells": 127, "mean_from_the_stack_with_no_layer": 0.22}, "r2SCAN": {"vacuum_step_hafnia_less_silica_eV": -1.909, "slab_gap_eV": 3.003, "highest_filled_state_shares": {"O": 0.94, "Si": 0.0, "Hf": 0.02, "In": 0.01, "Ti": 0.03}, "lowest_empty_state_shares": {"O": 0.26, "Si": 0.0, "Hf": 0.04, "In": 0.08, "Ti": 0.62}, "threshold_shift_V": 0.282, "largest_force_left_eV_per_angstrom": 0.116, "dopants": {"In": {"effective_coordination_number": 4.89, "oxygen_bond_angstrom": 2.126, "share_of_its_oxygens_on_Si": 0.35, "share_of_its_oxygens_on_Hf": 0.73}, "Ti": {"effective_coordination_number": 4.87, "oxygen_bond_angstrom": 1.93, "share_of_its_oxygens_on_Si": 0.27, "share_of_its_oxygens_on_Hf": 0.73}}, "Si_O_Si_bridges": 40, "oxygens_on_one_Si": 16, "O_O_bonds": 0}, "structure_from_the_learned_potentials": {"cell_angstrom": [10.5, 10.5, 29.0], "elements": "O O O Si O Si Si Si O O O O O O Si O Si Si O O O O O O Si O Si O O Si Si Si O Si O O O Si Si O O O O O O O O Si O O O Si O Si O O O O O O Si O Si O Si O Si O Si O Si O O O O O O O Hf O O O O O O Hf Hf Hf O Hf O Hf O O Hf O O O O O O O O O O Hf O O Hf O O O O Hf O Hf Hf O O O O Hf O Hf O O Hf O O O Hf Hf O O Hf Hf Hf Hf O Hf Hf O O Hf In In In O O O Ti O O O O In In O Ti O O In O O O", "tags": "101000111111111001111000110001010101111100111011101011100000001001110000112112112122122211111222121211211222112211112222212112211111212222212221111111111111111111111", "positions_angstrom": [[5.814, 7.962, 11.392], [4.009, 0.845, 5.754], [2.212, 7.77, 16.008], [4.506, 9.771, 5.868], [3.148, 3.468, 6.221], [2.521, 4.906, 6.817], [2.093, 6.992, 10.845], [8.998, 3.014, 9.251], [5.533, 10.406, 12.372], [8.852, 7.489, 12.57], [2.267, 0.065, 12.012], [1.537, 9.472, 14.397], [1.549, 7.887, 9.593], [8.047, 5.848, 14.494], [6.051, 2.57, 15.875], [4.399, 2.02, 8.114], [7.486, 9.611, 6.06], [3.828, 3.419, 9.05], [7.069, 3.761, 15.426], [2.553, 2.978, 9.935], [7.836, 9.725, 11.606], [7.993, 0.663, 5.919], [10.472, 0.589, 6.303], [8.596, 8.468, 5.646], [6.243, 9.525, 11.256], [6.28, 5.6, 10.516], [9.773, 7.464, 6.202], [3.448, 8.718, 5.157], [9.188, 4.302, 8.331], [0.686, 3.857, 14.202], [3.411, 1.947, 6.816], [8.307, 7.406, 14.084], [0.634, 7.739, 5.312], [0.22, 4.363, 11.365], [2.069, 1.305, 7.474], [1.759, 2.902, 15.066], [10.363, 9.628, 12.38], [1.452, 9.408, 12.761], [9.167, 8.805, 11.686], [7.591, 3.187, 10.01], [2.666, 6.396, 6.109], [0.243, 10.16, 8.699], [9.534, 8.339, 10.198], [1.13, 3.597, 12.578], [1.16, 5.616, 10.904], [9.349, 5.873, 6.129], [5.877, 9.937, 9.738], [3.352, 2.286, 14.906], [4.405, 9.189, 17.523], [8.902, 1.745, 8.197], [5.005, 3.511, 10.131], [9.834, 4.478, 6.842], [3.685, 6.629, 10.613], [6.406, 4.004, 10.756], [10.26, 3.164, 10.314], [1.863, 9.152, 6.998], [10.144, 7.732, 7.778], [6.03, 9.548, 5.287], [9.42, 3.087, 6.037], [0.948, 4.583, 6.991], [9.185, 1.55, 6.597], [3.348, 5.159, 8.175], [5.29, 6.866, 10.319], [7.209, 9.273, 7.623], [2.166, 7.961, 5.883], [3.715, 2.388, 13.378], [0.156, 8.545, 9.067], [0.353, 7.67, 17.595], [1.078, 0.036, 7.359], [4.611, 9.432, 7.466], [5.838, 8.989, 8.421], [5.655, 7.423, 8.809], [4.519, 9.222, 14.908], [5.832, 4.258, 20.326], [1.653, 4.275, 23.79], [5.241, 7.574, 20.227], [8.24, 7.09, 19.597], [4.092, 0.766, 23.84], [6.524, 2.608, 19.34], [10.033, 0.314, 15.884], [1.688, 2.528, 21.834], [2.915, 0.223, 19.638], [1.652, 0.775, 23.787], [6.905, 7.77, 23.791], [0.396, 0.756, 20.206], [5.53, 4.269, 22.317], [0.281, 4.272, 22.315], [8.198, 6.018, 23.415], [10.374, 4.32, 20.184], [3.288, 2.169, 20.062], [2.681, 5.055, 16.307], [4.569, 9.483, 19.514], [9.708, 3.212, 14.353], [4.095, 4.268, 23.841], [5.529, 0.767, 22.318], [9.342, 0.771, 23.843], [1.654, 10.018, 17.362], [1.69, 9.52, 21.833], [6.608, 3.7, 12.323], [9.345, 4.27, 23.84], [3.094, 4.218, 20.198], [0.068, 8.003, 20.249], [9.661, 2.523, 22.025], [9.351, 4.776, 12.104], [1.888, 5.782, 18.596], [8.196, 9.518, 23.416], [9.666, 9.523, 22.027], [4.413, 2.518, 22.027], [8.41, 9.026, 19.944], [6.801, 6.554, 17.352], [6.94, 6.02, 21.832], [9.664, 6.02, 22.021], [2.812, 8.226, 19.659], [3.26, 6.281, 20.054], [7.244, 10.023, 16.07], [8.115, 4.121, 13.517], [8.195, 2.52, 23.418], [4.414, 9.517, 22.025], [6.941, 9.514, 21.834], [6.904, 4.272, 23.788], [1.654, 7.769, 23.784], [6.126, 10.066, 14.238], [1.691, 6.017, 21.828], [3.244, 4.241, 17.984], [6.708, 9.386, 18.958], [4.415, 6.018, 22.024], [0.279, 0.774, 22.317], [5.297, 0.922, 20.22], [0.726, 5.377, 14.713], [7.529, 4.319, 18.558], [1.208, 9.485, 19.303], [10.123, 2.482, 19.464], [9.346, 7.768, 23.837], [8.268, 1.622, 19.498], [0.282, 7.769, 22.312], [5.533, 7.767, 22.318], [2.946, 6.017, 23.413], [2.944, 2.519, 23.416], [4.094, 7.767, 23.841], [6.522, 5.933, 19.367], [2.946, 9.516, 23.415], [6.938, 2.518, 21.835], [6.902, 0.769, 23.788], [0.254, 8.968, 16.025], [2.617, 2.004, 11.716], [1.101, 1.518, 16.678], [6.37, 8.478, 16.989], [9.859, 2.352, 17.523], [6.941, 8.218, 14.219], [9.396, 7.896, 15.149], [1.26, 6.113, 16.435], [4.448, 3.074, 15.904], [4.522, 2.731, 18.6], [9.49, 9.753, 18.495], [6.107, 1.494, 14.707], [8.451, 0.751, 17.246], [8.156, 5.095, 16.642], [10.11, 5.254, 17.19], [3.145, 9.365, 16.019], [1.851, 2.62, 18.486], [6.64, 2.015, 17.3], [10.26, 6.187, 19.111], [4.546, 5.724, 18.576], [1.9, 7.914, 12.182], [3.036, 0.903, 15.714]]}, "structure_after_r2SCAN": {"cell_angstrom": [10.5, 10.5, 29.0], "elements": "O O O Si O Si Si Si O O O O O O Si O Si Si O O O O O O Si O Si O O Si Si Si O Si O O O Si Si O O O O O O O O Si O O O Si O Si O O O O O O Si O Si O Si O Si O Si O Si O O O O O O O Hf O O O O O O Hf Hf Hf O Hf O Hf O O Hf O O O O O O O O O O Hf O O Hf O O O O Hf O Hf Hf O O O O Hf O Hf O O Hf O O O Hf Hf O O Hf Hf Hf Hf O Hf Hf O O Hf In In In O O O Ti O O O O In In O Ti O O In O O O", "tags": "101000111111111001111000110001010101111100111011101011100000001001110000112112112122122211111222121211211222112211112222212112211111212222212221111111111111111111111", "positions_angstrom": [[5.743, 7.999, 11.382], [4.009, 0.845, 5.754], [2.077, 7.8, 15.927], [4.506, 9.771, 5.868], [3.148, 3.468, 6.221], [2.521, 4.906, 6.817], [2.065, 7.0, 10.833], [8.974, 3.016, 9.243], [5.467, 10.45, 12.323], [8.769, 7.48, 12.517], [2.174, 0.084, 11.926], [1.476, 9.527, 14.343], [1.534, 7.899, 9.584], [7.942, 5.841, 14.426], [5.959, 2.57, 15.797], [4.399, 2.02, 8.114], [7.486, 9.611, 6.06], [3.809, 3.444, 9.019], [6.987, 3.756, 15.375], [2.52, 2.997, 9.88], [7.785, 9.735, 11.585], [7.993, 0.663, 5.919], [10.472, 0.589, 6.303], [8.596, 8.468, 5.646], [6.194, 9.551, 11.232], [6.254, 5.625, 10.559], [9.773, 7.464, 6.202], [3.448, 8.718, 5.157], [9.188, 4.302, 8.331], [0.617, 3.883, 14.161], [3.411, 1.947, 6.816], [8.209, 7.395, 14.023], [0.634, 7.739, 5.312], [0.168, 4.387, 11.348], [2.069, 1.305, 7.474], [1.687, 2.93, 15.033], [10.293, 9.608, 12.374], [1.392, 9.426, 12.706], [9.105, 8.801, 11.655], [7.55, 3.214, 9.96], [2.666, 6.396, 6.109], [0.243, 10.16, 8.699], [9.503, 8.344, 10.175], [1.082, 3.627, 12.554], [1.114, 5.638, 10.889], [9.349, 5.873, 6.129], [5.856, 9.958, 9.713], [3.263, 2.299, 14.852], [4.233, 9.183, 17.467], [8.902, 1.745, 8.197], [4.969, 3.552, 10.113], [9.834, 4.478, 6.842], [3.652, 6.626, 10.6], [6.375, 4.018, 10.734], [10.223, 3.165, 10.32], [1.863, 9.152, 6.998], [10.144, 7.732, 7.778], [6.03, 9.548, 5.287], [9.42, 3.087, 6.037], [0.948, 4.583, 6.991], [9.185, 1.55, 6.597], [3.348, 5.159, 8.175], [5.258, 6.878, 10.318], [7.209, 9.273, 7.623], [2.166, 7.961, 5.883], [3.632, 2.381, 13.326], [0.14, 8.553, 9.062], [0.266, 7.752, 17.575], [1.078, 0.036, 7.359], [4.611, 9.432, 7.466], [5.838, 8.989, 8.421], [5.655, 7.423, 8.809], [4.419, 9.239, 14.863], [5.666, 4.246, 20.257], [1.464, 4.254, 23.719], [5.053, 7.553, 20.162], [8.06, 7.092, 19.545], [3.902, 0.745, 23.769], [6.356, 2.606, 19.263], [9.896, 0.318, 15.799], [1.499, 2.507, 21.762], [2.726, 0.197, 19.555], [1.462, 0.754, 23.715], [6.715, 7.748, 23.72], [0.21, 0.731, 20.13], [5.34, 4.248, 22.246], [0.092, 4.25, 22.244], [8.008, 5.997, 23.344], [10.2, 4.306, 20.109], [3.113, 2.143, 19.976], [2.608, 5.112, 16.238], [4.384, 9.466, 19.45], [9.657, 3.201, 14.322], [3.905, 4.247, 23.77], [5.34, 0.746, 22.247], [9.153, 0.75, 23.771], [1.507, 10.058, 17.267], [1.501, 9.498, 21.761], [6.579, 3.651, 12.286], [9.156, 4.249, 23.769], [2.908, 4.198, 20.116], [-0.122, 7.996, 20.186], [9.471, 2.501, 21.954], [9.296, 4.789, 12.088], [1.73, 5.77, 18.5], [8.006, 9.496, 23.345], [9.476, 9.502, 21.956], [4.223, 2.496, 21.956], [8.226, 9.032, 19.884], [6.648, 6.556, 17.293], [6.75, 5.999, 21.76], [9.474, 5.999, 21.95], [2.622, 8.195, 19.577], [3.091, 6.262, 19.981], [7.104, 10.009, 16.034], [8.061, 4.099, 13.488], [8.005, 2.498, 23.346], [4.225, 9.496, 21.953], [6.751, 9.493, 21.762], [6.715, 4.251, 23.716], [1.464, 7.747, 23.713], [6.034, 10.062, 14.184], [1.501, 5.995, 21.757], [3.09, 4.226, 17.902], [6.519, 9.37, 18.904], [4.225, 5.996, 21.953], [0.089, 0.752, 22.246], [5.112, 0.901, 20.154], [0.635, 5.397, 14.676], [7.352, 4.315, 18.473], [1.026, 9.45, 19.181], [9.961, 2.467, 19.39], [9.156, 7.747, 23.766], [8.101, 1.617, 19.426], [0.092, 7.748, 22.241], [5.343, 7.746, 22.246], [2.756, 5.996, 23.342], [2.755, 2.498, 23.345], [3.905, 7.746, 23.77], [6.35, 5.921, 19.3], [2.756, 9.495, 23.344], [6.748, 2.497, 21.763], [6.712, 0.747, 23.716], [0.145, 8.986, 15.924], [2.562, 2.026, 11.652], [0.947, 1.546, 16.588], [6.2, 8.473, 16.936], [9.694, 2.37, 17.45], [6.853, 8.226, 14.152], [9.294, 7.877, 15.1], [1.173, 6.155, 16.394], [4.368, 3.089, 15.828], [4.363, 2.712, 18.538], [9.302, 9.752, 18.433], [6.059, 1.497, 14.634], [8.314, 0.746, 17.179], [8.026, 5.116, 16.584], [9.974, 5.324, 17.114], [3.019, 9.412, 15.939], [1.693, 2.611, 18.4], [6.496, 2.002, 17.233], [10.103, 6.197, 19.038], [4.384, 5.704, 18.518], [1.867, 7.93, 12.167], [2.954, 0.924, 15.669]]}, "run_times": ["melt and quench of 2 cells with the learned potential PET-MAD, 64 runs (165 atoms): 2,012 to 5,506 s each on 4 vCPUs (AMD EPYC, Intel Xeon).", "r²SCAN relaxation, 127 runs (165 atoms): 102 to 1,129 s each on 16 vCPUs (AMD EPYC, Intel Xeon).", "HSE06 single point, 4 runs (165 atoms): 474 to 1,427 s each on 16 vCPUs (AMD EPYC, Intel Xeon)."]}